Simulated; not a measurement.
{"formula": "Pb3(AsO4)2", "space_group": "P2_1/c", "property": "lattice thermal conductivity", "of": {"temperature_K": 600}, "method": {"name": "the phonons' Boltzmann equation with three-phonon, four-phonon and isotope scattering, and wave-like tunnelling between branches, on forces from r²SCAN", "program": "The DFT code, phono3py 4.13 and FourPhonon 1.3, with our own scripts for the force constants", "known_error": "In our tests near 300 K, some in PBEsol, crystals that were too anharmonic for this method or had imaginary modes came out at 0.3 to 4 times the measured value."}, "notes": ["An element's sites are numbered in the order in which the structure lists them.", "Wavevectors q are in the reciprocal axes of the conventional cell.", "The vibrations are calculated without spin–orbit coupling, which can shift them with such heavy atoms.", "The remaining notes are on the crystal's structure and ground state.", "The gap in r²SCAN is typically 20 to 30% too narrow, by our tests.", "With spin–orbit coupling a gap in r²SCAN is usually too narrow, so it needn't be nearer the real one than the gap without."], "caution": "Some of these results are doubtful; see the notes after them.", "values": {"conductivity_W_per_m_K": null}, "structure": {"cell": {"a": 7.511, "b": 6.221, "c": 9.434, "beta": 114.78}, "sites": [["Pb", "2a", 0, 0, 0], ["Pb", "4e", 0.3776, 0.0882, 0.7873], ["As", "4e", 0.2028, 0.5181, 0.9026], ["O", "4e", 0.0359, 0.0354, 0.7203], ["O", "4e", 0.255, 0.201, 0.5233], ["O", "4e", 0.2799, 0.7378, 0.0162], ["O", "4e", 0.3195, 0.0306, 0.2844]], "relaxed_in": "r²SCAN", "starting_structure": "a measured one from the Crystallography Open Database"}, "ground_state": {"method": "r²SCAN", "program": "dft", "energy_above_hull_meV_per_atom": 0, "magnetic_order": "none"}, "notes_on_the_results": {"notes": ["The conductivity isn't settled, since at 600 K the calculated widths of its phonons are on average 23.8% of their frequencies, counting none as over 100%, and we trust this perturbation theory only up to 8%. Without four-phonon scattering, whose calculated rates are unsure once they are so high, the mean width would be 12.9%. The fitted force constants give no imaginary phonon.", "The solution itself came to 0.68 W/(m K), as a mean over directions. That and the figures below may be far off, and count as no values. In our tests, crystals that were too anharmonic mostly came out at 0.4 to 0.9 times their measured conductivities, but CuI at 4 times. The force constants were fitted to the forces in 70 randomly displaced supercells, with Born charges found by perturbation theory with r²SCAN.", "By direction, the solution came to 0.67 W/(m K) along a, 0.62 along b and 0.71 along c, and its principal values are 0.62, 0.66 and 0.76. The lowest lies along b.", "The heat capacity is 2.50 MJ/(m³ K). In displacements as large as classical thermal motion's, the cubic forces are 22% of the harmonic ones. The strongest bonds set that figure, which says little of a loosely held atom. Over all the modes, most of which carry little heat, the phonons' widths are on average 23.8% of their frequencies, and would be 12.9% without four-phonon scattering. Four-phonon collisions make 34% of the scattering of those that carry the heat.", "Half of the heat is carried by phonons below 33 cm⁻¹, and nine tenths below 425, in a spectrum that reaches 881 and whose widest gap runs from 451 to 723. Half is carried by free paths of over 1.7 nm, in modes that hold 0.65% of the heat capacity. Half is carried by phonons that are faster than 1.6 km/s, and half by those that live longer than 0.96 ps. These medians follow whichever modes still carry the heat, so more scattering can raise them.", "By frequency, in steps of 100 cm⁻¹ from zero, the shares of the heat are 67, 7, 3, 9, 7, 0, 0 and 4%, with 3% above 800. By branch, counted from the lowest at each wavevector, the first 6 carry 20, 22, 14, 1, 0 and 0%, and the other 72 together 43%.", "These are the 8 modes with the largest shares of the heat on this mesh of 245 wavevectors, each with its number of equivalent wavevectors, its frequency, speed and lifetime, and their joint share: branch 2 at q = (0, 0, 1/5), ×2, 14 cm⁻¹, 1.8 km/s, 12 ps, 3.7%; branch 1 at q = (0, 1/7, 0), ×2, 14 cm⁻¹, 1.8 km/s, 9.8 ps, 3.4%; branch 3 at q = (1/7, 0, 0), ×2, 26 cm⁻¹, 3.4 km/s, 3.0 ps, 3.1%; branch 2 at q = (1/7, 1/7, 0), ×4, 19 cm⁻¹, 1.9 km/s, 4.8 ps, 2.9%; branch 3 at q = (0, 0, 1/5), ×2, 28 cm⁻¹, 3.3 km/s, 2.6 ps, 2.8%; branch 1 at q = (1/7, 0, 0), ×2, 12 cm⁻¹, 2.0 km/s, 7.8 ps, 2.7%; branch 2 at q = (0, 1/7, 0), ×2, 15 cm⁻¹, 1.9 km/s, 6.8 ps, 2.6%; branch 2 at q = (1/7, 0, 0), ×2, 13 cm⁻¹, 1.8 km/s, 7.8 ps, 2.3%. The modes nearest Γ also stand for the longer waves that the mesh misses, so their shares, and those of the lowest frequencies, depend on the mesh. The four-phonon rates are sampled at random, so the lifetime and share of a mode that is scattered mostly that way can be far off.", "It would be 15% higher without four-phonon scattering, the same with one isotope of each element, and the same by relaxation times. Tunnelling between modes gives 77% of it, or 0.53 W/(m K), which is left out of the shares of the heat above. Our own correction for the longest sound waves, which phono3py's mesh samples poorly, gives 4% of the conductivity. In grains of 100 nm, whose walls scatter every phonon, it is 0.67 W/(m K), or 99% as much. That includes 0.53 W/(m K) of tunnelling, which was calculated again with the walls' scattering added to the modes' widths. Of the heat in those grains, tunnelling aside, half is carried below 33 cm⁻¹ and nine tenths below 428, and the lowest three branches carry 53%. With tunnelling, the conductivity within such a grain is 0.67 W/(m K) along a, 0.62 along b and 0.70 along c. Tunnelling isn't calculated again for the mean values without four-phonon scattering and with one isotope of each element, but is held at 0.53 W/(m K).", "By the fitted force constants, the lowest optical mode at Γ is 40 cm⁻¹, with 90% of its kinetic energy on Pb (76% on Pb2 and 14% on Pb1); and the lowest mode of the waves that double the cell, at q = (1/2, 1/2, 1/2), is 30 cm⁻¹, with 78% of its kinetic energy on Pb (44% on Pb2 and 34% on Pb1) and 18% on O. Under 40 cm⁻¹ the fit can be off by tens of cm⁻¹, and can hide a weak instability. A mode can be low because its atoms are heavy, so these shares needn't show which atom is held most loosely.", "At 600 K its phonons are strongly damped. Heat then also shifts their frequencies, which is left out, and can change the value by a third or more.", "In its harmonic spectrum, by frozen waves, a mode at Γ or on the zone's boundary is too soft, beside the calculation's noise, to be sure of its frequency or that it's real."]}, "run_times": {"this_property": ["Drawing of randomly displaced supercells: 2 s on 4 vCPUs (AMD EPYC).", "r²SCAN single point, 74 runs: from 8 s (104 atoms, 2 k-points) to 35 s (130 atoms, 4 k-points) on 16 vCPUs, summing to 23 min.", "r²SCAN DFPT permittivity and Born charges with their ground state (26 atoms, 24 k-points, further k-points of its own for the field's response): 29 s on 16 vCPUs (AMD EPYC).", "phono3py and FourPhonon, phonon Boltzmann transport with three-phonon scattering and randomly sampled four-phonon processes, after a fit of force constants to given forces (26 atoms, 245 three-phonon q-points): 9.9 min on 16 vCPUs (AMD EPYC).", "Together these used 8.9 vCPU-hours."]}}